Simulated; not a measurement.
{"fragment": "O", "formula": "O", "covered_by": "I*, 6 in the cell, or 5.3 a nm²", "face": "Mo(110)", "about": "Part of a network of reactions for the thermal atomic layer deposition of Mo on itself. The slab was cut from the crystal at rev-vdW-DF2's lattice (a = 3.149 Å), and is 6.7 Å thick, with its lowest 50% of atoms held. In rev-vdW-DF2's tests of this slab with Cl, CO and an adatom, a finer k-mesh than the energies' moved an energy of adsorption by up to 0.03 eV (1.5%), a wider cell (where the site was the same) by 0.02 eV (0.8%), and more held layers by 0.02 eV (0.9%), where the percentages are of those energies' mean size. ", "method": "Plane-wave PAW DFT in our DFT code. rev-vdW-DF2 made the structures and vibrations, from starts that learned potentials proposed, and r²SCAN+rVV10, optB88-vdW and RPBE are single points on those structures. optB88-vdW is close kin to rev-vdW-DF2, so their agreement shows little. RPBE has no dispersion, so it binds large fragments too weakly, to the slab and to each other. A star marks what is adsorbed. Energies are electronic, with no zero-point energy unless they say so. PET-MAD ran with D3 dispersion. The slab is Mo64, with its lowest 32 atoms held, in a cell of 1.12 nm² by 22.5 Å, with a dipole correction. Its k-mesh is 2×2 shifted for structures and 3×3 for energies, which are extrapolated from a Gaussian smearing of 0.2 eV. Each energy had a search for lower electronic states. rev-vdW-DF2's also tested for a magnet, and the other methods have spin only where it found one. In a bond or a structure the slab's atoms are marked (s) and the layer's (l), and z is from the slab's highest atom under the layer alone. Atoms count as bonded within 1.22 times the sum of their covalent radii plus 0.1 Å, and hollows of different stacking aren't told apart. Wavenumbers are with the slab held still, so by the reduced mass the stretch of a bond to one of its atoms is too low, by up to about half where that atom is much the lighter. The layer is held still too, so the stretch of a heavy atom's bond to one of its light atoms can be several times too low. The layer's copies are spectators, and whatever the equation names is added to them. Every structure has that same count, which stay whole on the slab but are arranged anew, and its energy is taken against the layer alone, as its own search arranged it, which needn't be the lowest way. What is added can squeeze the spectators into the rest of a small cell, which can cost more than on a wide face at this coverage. Only a metal atom that is added, bare or in a complex, may bond to spectators, and not if one of its ligands is their like. Any other bond to one counts as another species, and so as another step. Whether such a layer would form, or last at a process's temperature, isn't tested here.", "the_layer_alone_in_rev-vdW-DF2": {"copies_by_their_bonds": {"I to 3 Mo": 6}}, "known_errors": ["Against 9 binding energies of H, O and small molecules on Ru, Rh and Ir, derived from measurements, the mean absolute error was 0.33 eV (29% of the mean size) in rev-vdW-DF2, 0.49 (43%) in r²SCAN+rVV10, 0.33 (29%) in optB88-vdW and 0.29 (25%) in RPBE. In rev-vdW-DF2, all of them were too strong. RPBE's error is mostly that of NH₃ and two alkanes, which it binds too weakly or not at all. In rev-vdW-DF2, 7 differences between them of over 0.2 eV (0.61 on average) were 25% off, and 100% had the right sign. So rev-vdW-DF2 missed our pass mark (0.2 eV and 25%, with differences under 50% off and 85% right in sign). Trends between faces are barely tested. No measured case had a halogen, a precursor or a large ligand, or was on Mo or a compound.", "That check is of clean faces. Among spectators only two values were checked, water's binding among O on Ru and CO's barrier to burning among O on Rh (with 0.44 of a layer, against the measured 0.5), and the mean absolute error was 0.18 eV (20% of the mean size) in rev-vdW-DF2, 0.33 (37%) in r²SCAN+rVV10, 0.18 (21%) in optB88-vdW and 0.27 (30%) in RPBE. These are too few for a pass.", "A lower arrangement may exist. A fragment that is no step's reactant has seldom had such a start.", "Of 161 random states and tops on covered faces, a search twice as long from another seed found one lower by over 0.1 eV for 29 (18%), by 1.12 eV at most, and only a higher one for 25. It found one for 1 of the 2 that had none.", "In 14 random cases with no spin in the narrower cells, VASP's r²SCAN+rVV10 gave the saddles' heights over their two ends within 0.008 eV of this program's on average (1.0% of their mean size), and 0.04 eV at worst."], "search": "The learned potential PET-MAD relaxed 72 starts, and then 32 changes to the lowest. Some were set aside, as it bonded to a spectator (1 start). Another learned potential relaxed the lowest again. DFT relaxed 4 of the proposed structures.", "reaction": "H2O(g) → O* + H2(g)", "its_energy_eV": {"covered": {"rev-vdW-DF2": -1.49, "r²SCAN+rVV10": -1.61, "optB88-vdW": -1.56, "RPBE": -1.01, "range": "0.60 eV, 42% of their mean size (0.12 eV without RPBE)", "signs": "agree"}, "clean": {"rev-vdW-DF2": -1.82, "r²SCAN+rVV10": -1.92, "optB88-vdW": -1.91, "RPBE": -1.41}}, "rise_from_the_clean_face_eV": {"rev-vdW-DF2": 0.34, "r²SCAN+rVV10": 0.31, "optB88-vdW": 0.35, "RPBE": 0.4, "range": "0.09 eV, 26% of their mean size (0.04 eV without RPBE)", "signs": "agree"}, "in_rev-vdW-DF2": {"bonded": "O to 3 Mo", "bonded_on_the_clean_face": "O to 3 Mo", "bonds_to_the_slab_Å": {"O1–Mo(s)": [2.02, 2.03, 2.06]}, "bader_charge_e": -1.07, "work_function_eV": {"the_layer_alone": 4.17, "with_it": 4.26}, "wavenumbers_cm-1": "357 392 509", "to_the_nearest_spectators_Å": ["O1–I(l) 3.37", "O1–I(l) 3.51", "O1–I(l) 3.58"], "structure_Å": "O1 0.00 0.00 1.18; Mo(s) -0.40 -1.64 0.06; Mo(s) -1.30 0.96 -0.05; Mo(s) 1.42 0.93 0.02; I(l) 1.40 -2.88 2.21; I(l) -2.56 2.14 2.28; I(l) 3.00 1.57 2.35"}, "run_times": ["a search for a fragment's layers with the learned potential PET-MAD (74 atoms): 528 s on 16 vCPUs (AMD EPYC).", "anneals by molecular dynamics, and relaxations with a learned potential, and not DFT (70 atoms): 91 s on one shared H100.", "relaxations with a learned potential, and not DFT, 2 runs (70 to 71 atoms): 1 s each on one shared H100.", "rev-vdW-DF2 relaxation of a slab in our DFT code, 8 runs (70 to 71 atoms): 46 to 280 s each on 16 vCPUs (AMD EPYC, Intel Xeon).", "rev-vdW-DF2 single point on a slab in our DFT code, with a search for lower electronic states, 3 runs (70 to 71 atoms): 26 to 364 s each on 16 vCPUs (AMD EPYC, Intel Xeon).", "a search for a fragment's poses with the learned potential PET-MAD (65 atoms): 39 s on 16 vCPUs (AMD EPYC).", "a search for a fragment's poses among spectators with the learned potential PET-MAD (71 atoms): 165 s on 16 vCPUs (AMD EPYC).", "r²SCAN+rVV10 single point on a slab in our DFT code, with a search for lower electronic states, 2 runs (70 to 71 atoms): 183 to 207 s each on 16 vCPUs (AMD EPYC, Intel Xeon).", "optB88-vdW single point on a slab in our DFT code, with a search for lower electronic states, 2 runs (70 to 71 atoms): 42 to 59 s each on 16 vCPUs (AMD EPYC, Intel Xeon).", "RPBE single point on a slab in our DFT code, with a search for lower electronic states, 2 runs (70 to 71 atoms): 35 to 71 s each on 16 vCPUs (AMD EPYC, Intel Xeon).", "rev-vdW-DF2 force constants of an adsorbate by finite differences in our DFT code (71 atoms): 224 s on 16 vCPUs (Intel Xeon)."]}